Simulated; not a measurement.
{"formula": "Rb2PdH4", "space_group": "P4_2/mnm", "property": "quasiparticle band gap", "method": {"name": "G₀W₀ from r²SCAN with the DFT code's correction for the incomplete basis, without phonons or spin–orbit coupling, but for the values that name the coupling", "program": "The DFT code, with the basis correction from", "known_error": "In our tests on 13 compounds of Ru, Pd, Os, Ir or Pt, G₀W₀ from r²SCAN with the basis correction and the self-energy's diagonal alone missed 8 measured band gaps by 0.1 eV on average (by 13% in the median) and by 0.3 at worst, and was too wide in 5 and too narrow in 3. It lay from 0.12 eV below to 0.54 eV above the 5 measured optical gaps, which excitons can lower, and differed from them by 10% in the median. Spin–orbit coupling was included in those tests. No compound in those tests contains H, or has a measured gap over 2 eV, so the error may be larger here."}, "notes": ["For the gap with spin–orbit coupling, each band edge is moved as the coupling moves it in r²SCAN.", "Excitons absorb light below this gap: by some tens of meV in a covalent semiconductor, by up to several tenths of an eV in an oxide, and by 1 to 4 eV where molecular ions or separate groups, such as NO₂⁻ or VO₄³⁻, hold them.", "Coordinates of k are in the reciprocal axes of the conventional cell."], "caution": "Some of these results are doubtful; see the notes after them.", "values": {"band_gap_eV": 5.66, "gap_type": "indirect, but nearly direct", "valence_top_at": "A", "conduction_bottom_at": "Γ", "least_direct_gap_eV": 5.68, "least_direct_gap_at": "Γ", "numerical_error_eV": 0.25, "quasiparticle_weight_at_valence_top": 0.77, "quasiparticle_weight_at_conduction_bottom": 0.83, "gap_between_the_same_states_in_r²SCAN_eV": 3.31, "gap_between_the_same_states_with_bare_exchange_eV": 11.1, "band_gap_with_spin_orbit_eV": 5.62, "least_direct_gap_with_spin_orbit_eV": 5.63}, "structure": {"cell": {"a": 5.867, "c": 8.57}, "sites": [["Rb", "4d", 0, 0.5, 0.25], ["Pd", "2a", 0, 0, 0], ["H", "4e", 0, 0, 0.1921], ["H", "4f", 0.1987, 0.1987, 0]], "relaxed_in": "r²SCAN", "starting_structure": "a measured one, of the deuterated compound, from the Crystallography Open Database"}, "ground_state": {"method": "r²SCAN", "program": "dft", "energy_above_hull_meV_per_atom": 0, "band_gap_eV": 3.31, "magnetic_order": "none"}, "notes_on_the_results": {"notes": ["Other k-points, in another valley or along a flat band, lie so near an edge in energy that whether the gap is direct is too close to tell. Taken at face value, the valence band is about as high at M as at A, and the conduction band is 0.04 eV higher at a point near k = (0.29, 0.29, 0) than at Γ.", "In r²SCAN the valence-band top is at Γ, where G₀W₀'s band is too near its own top to tell which is higher.", "On 27 k-points, with the screening and the empty bands cut off at 100 eV, G₀W₀'s gap is an unconverged 5.30 eV between the final edge states. Extrapolating the mesh, from 8 and 27 points, changes that by 0.00 eV. The DFT code's own correction for the incomplete basis, taken from two further runs on that finer mesh, one without it and one with it and with the program's own choice of bands and screening cutoff, changes it by +0.36 eV. An edge lies between the mesh's points, where the correction is interpolated. The numerical error is about ±0.25 eV, mostly from the basis. The basis's share of that error isn't measured for this crystal, but is taken as 40% of the correction, and at least 0.25 eV.", "The compact d levels of Pd converge very slowly with the basis in GW, so where they form a band edge, the gap rests on the DFT code's correction for that basis, and may be off by a few tenths of an eV. Its accuracy isn't established for Pd, where the error may be larger.", "As is usual, this G₀W₀ takes only the self-energy's diagonal, and linearises the quasiparticle equation. The weights Z are from the runs without the basis correction.", "The DFT code gives the quasiparticle levels and their correction for the basis, and our own scripts extrapolate them in k-points and interpolate them onto a denser mesh of k-points."]}, "run_times": {"this_property": ["G₀W₀@r²SCAN quasiparticle energies with their ground state, 2 runs (14 atoms, 710 bands, 100 eV screening cutoff): 28 s (3×3×3 k-mesh) and 35 s (8 k-points) on 4 vCPUs (AMD EPYC).", "r²SCAN single point with band energies (14 atoms, 36 k-points, bands at 6 k-points): 9 s on 4 vCPUs (AMD EPYC).", "G₀W₀@r²SCAN quasiparticle energies without the basis correction, with their ground state (14 atoms, 3×3×3 k-mesh, 710 bands, 100 eV screening cutoff): 51 s on 4 vCPUs (Intel Xeon).", "G₀W₀@r²SCAN quasiparticle energies with the basis correction, with their ground state (14 atoms, 3×3×3 k-mesh, 395 bands, 100 eV screening cutoff): 44 s on 4 vCPUs (Intel Xeon).", "r²SCAN+SOC single point with band energies (14 atoms, 36 k-points, with a search for the band edges over many further k-points): 8 s on 16 vCPUs (AMD EPYC).", "Together these used 13 vCPU-minutes."]}}